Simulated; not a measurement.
{"series": "added O, on bare Cu(100)", "what_changes": "the coverage", "about": "These values are gathered from the members' own records, and the series may have further members that aren't given here. A pair of members is compared in the methods that have both. The methods disagree on it if two put it in opposite orders, each by more than any stated margin, and it's otherwise too close to tell if one is within that margin. Signs are counted likewise. A percentage is null where the mean size is within the margin. Agreement between methods doesn't show that they're right.", "quantities": [{"quantity": "the mean energy of 1/2 O₂(g) → O(surface), in eV", "methods_and_checks": ["r²SCAN+rVV10, on the lowest structures that a search on learned potentials and DFT's relaxations found. A mean or a change counts from the starting surface. RPBE and rev-vdW-DF2 are single points on the r²SCAN+rVV10 structures and lattice, and of those only rev-vdW-DF2 has dispersion. The cell keeps the untreated lattice, so a modified layer can be strained. Energies have no zero-point, thermal or spin–orbit terms, and none is a barrier. Against measurements, r²SCAN+rVV10 overbound atoms on metals by a mean 12% of their bonds (28% for halogens), where RPBE erred by 5%, and its shifts of levels were off by 38%. Both missed our marks."], "members": [{"member": "1.0 per nm², or 1/16 for each (1×1) cell of the unreconstructed face", "note": "The added atoms lie on the surface, and break none of its back bonds.", "r²SCAN+rVV10": -2.31, "RPBE": -1.51, "rev-vdW-DF2": -2.0}, {"member": "3.9 per nm², or 1/4 for each (1×1) cell of the unreconstructed face", "note": "The added atoms lie on the surface, and break none of its back bonds.", "r²SCAN+rVV10": -2.33, "RPBE": -1.58, "rev-vdW-DF2": -2.05}, {"member": "7.9 per nm², or 1/2 for each (1×1) cell of the unreconstructed face", "note": "The added atoms lie on the surface, and break none of its back bonds.", "r²SCAN+rVV10": -2.07, "RPBE": -1.3, "rev-vdW-DF2": -1.81}, {"member": "11.8 per nm², or 3/4 for each (1×1) cell of the unreconstructed face", "note": "Back bonds broken in the cell: 40. Added atoms that lie beneath a neighbour: 4.", "r²SCAN+rVV10": -1.73, "RPBE": -1.05, "rev-vdW-DF2": -1.54}, {"member": "15.8 per nm², or 1 for each (1×1) cell of the unreconstructed face", "note": "Back bonds broken in the cell: 48. Added atoms that lie beneath a neighbour: 8. Atoms other than H, N, O, S and halogens that lie over 1.2 Å from the starting places that they best match: 8 Cu (up to 2.0 Å; 4 lifted by over 1.5 Å, and at most 1.7). With so many moved, another matching of the atoms could give far fewer broken and new bonds. New bonds among the surface's own atoms: 4 Cu–Cu. Its own record lists a doubt.", "r²SCAN+rVV10": -1.6, "RPBE": -0.94, "rev-vdW-DF2": -1.43}, {"member": "23.7 per nm², or 3/2 for each (1×1) cell of the unreconstructed face", "note": "Back bonds broken in the cell: 104. Added atoms that lie beneath a neighbour: 16. Atoms other than H, N, O, S and halogens that lie over 1.2 Å from the starting places that they best match: 24 Cu (up to 2.7 Å; 16 lifted by over 1.5 Å, and at most 2.6). With so many moved, another matching of the atoms could give far fewer broken and new bonds. New bonds among the surface's own atoms: 14 Cu–Cu. Its own record lists a doubt.", "r²SCAN+rVV10": -1.52, "RPBE": -0.91, "rev-vdW-DF2": -1.39}], "agreement": {"margin": 0.03, "all methods": {"on_each_member's_sign": {"agree": 6, "disagree": 0}, "on_each_pair's_order": {"agree": 13, "disagree": 0, "too_close_to_tell": 2}}, "RPBE against r²SCAN+rVV10": {"on_each_member's_sign": {"agree": 6, "disagree": 0}, "on_each_pair's_order": {"agree": 13, "disagree": 0, "too_close_to_tell": 2}, "mean_difference": 0.712, "mean_absolute_difference_as_percent_of_the_mean_size": 36.9, "mean_absolute_difference_in_changes_between_members_as_percent_of_their_mean_size": 20.7}, "rev-vdW-DF2 against r²SCAN+rVV10": {"on_each_member's_sign": {"agree": 6, "disagree": 0}, "on_each_pair's_order": {"agree": 14, "disagree": 0, "too_close_to_tell": 1}, "mean_difference": 0.223, "mean_absolute_difference_as_percent_of_the_mean_size": 11.6, "mean_absolute_difference_in_changes_between_members_as_percent_of_their_mean_size": 19.9}}}, {"quantity": "the change of the work function, in eV", "methods_and_checks": [{"for": ["1.0 per nm², or 1/16 for each (1×1) cell of the unreconstructed face", "3.9 per nm², or 1/4 for each (1×1) cell of the unreconstructed face", "7.9 per nm², or 1/2 for each (1×1) cell of the unreconstructed face"], "about": "r²SCAN+rVV10, on the lowest structures that a search on learned potentials and DFT's relaxations found. A mean or a change counts from the starting surface. RPBE and rev-vdW-DF2 are single points on the r²SCAN+rVV10 structures and lattice, and of those only rev-vdW-DF2 has dispersion. The cell keeps the untreated lattice, so a modified layer can be strained. Energies have no zero-point, thermal or spin–orbit terms, and none is a barrier. Against measurements, r²SCAN+rVV10 overbound atoms on metals by a mean 12% of their bonds (28% for halogens), where RPBE erred by 5%, and its shifts of levels were off by 38%. Both missed our marks."}, {"for": ["11.8 per nm², or 3/4 for each (1×1) cell of the unreconstructed face", "15.8 per nm², or 1 for each (1×1) cell of the unreconstructed face", "23.7 per nm², or 3/2 for each (1×1) cell of the unreconstructed face"], "about": "r²SCAN+rVV10, on the lowest structures that a search on learned potentials and DFT's relaxations found. A mean or a change counts from the starting surface. RPBE and rev-vdW-DF2 are single points on the r²SCAN+rVV10 structures and lattice, and of those only rev-vdW-DF2 has dispersion. The cell keeps the untreated lattice, so a modified layer can be strained. Energies have no zero-point, thermal or spin–orbit terms, and none is a barrier. Against measurements, r²SCAN+rVV10 overbound atoms on metals by a mean 12% of their bonds (28% for halogens), where RPBE erred by 5%, and its shifts of levels were off by 38%. Both missed our marks. A rebuilt layer's shift of levels depends on the structure that its search ended in, which all the methods share. In 76 such layers a second search moved it by a mean 22% (0.24 eV) in r²SCAN+rVV10, and by up to 2 eV, with a change of sign. It moved 78 plain overlayers' shifts by a mean 4%, and seven of those by 0.05 to 0.5 eV."}], "members": [{"member": "1.0 per nm², or 1/16 for each (1×1) cell of the unreconstructed face", "r²SCAN+rVV10": 0.1, "RPBE": 0.09, "rev-vdW-DF2": 0.1}, {"member": "3.9 per nm², or 1/4 for each (1×1) cell of the unreconstructed face", "r²SCAN+rVV10": 0.51, "RPBE": 0.46, "rev-vdW-DF2": 0.49}, {"member": "7.9 per nm², or 1/2 for each (1×1) cell of the unreconstructed face", "r²SCAN+rVV10": 0.77, "RPBE": 0.68, "rev-vdW-DF2": 0.72}, {"member": "11.8 per nm², or 3/4 for each (1×1) cell of the unreconstructed face", "r²SCAN+rVV10": 0.5, "RPBE": 0.42, "rev-vdW-DF2": 0.48}, {"member": "15.8 per nm², or 1 for each (1×1) cell of the unreconstructed face", "note": "Its own record lists a doubt.", "r²SCAN+rVV10": 1.1, "RPBE": 1.06, "rev-vdW-DF2": 1.1}, {"member": "23.7 per nm², or 3/2 for each (1×1) cell of the unreconstructed face", "note": "Its own record lists a doubt.", "r²SCAN+rVV10": 1.13, "RPBE": 1.04, "rev-vdW-DF2": 1.09}], "agreement": {"margin": 0.03, "all methods": {"on_each_member's_sign": {"agree": 6, "disagree": 0}, "on_each_pair's_order": {"agree": 13, "disagree": 0, "too_close_to_tell": 2}}, "RPBE against r²SCAN+rVV10": {"on_each_member's_sign": {"agree": 6, "disagree": 0}, "on_each_pair's_order": {"agree": 13, "disagree": 0, "too_close_to_tell": 2}, "mean_difference": -0.06, "mean_absolute_difference_as_percent_of_the_mean_size": 8.8, "mean_absolute_difference_in_changes_between_members_as_percent_of_their_mean_size": 8.0}, "rev-vdW-DF2 against r²SCAN+rVV10": {"on_each_member's_sign": {"agree": 6, "disagree": 0}, "on_each_pair's_order": {"agree": 13, "disagree": 0, "too_close_to_tell": 2}, "mean_difference": -0.0217, "mean_absolute_difference_as_percent_of_the_mean_size": 3.2, "mean_absolute_difference_in_changes_between_members_as_percent_of_their_mean_size": 5.1}}}, {"quantity": "the energy to take off Cu(g), in eV", "methods_and_checks": ["r²SCAN+rVV10. Each value is one local removal from the lowest structure that a search found, with ligands from within 5 Å. What stays behind was only relaxed, so a value is an upper bound, and can jump by several eV between members with the atom that was within reach and how well its hole heals. All the methods share those structures, so their agreement doesn't make such a jump a trend in etching. None has been checked against a measurement. RPBE and rev-vdW-DF2 are single points on the r²SCAN+rVV10 structures and lattice, and of those only rev-vdW-DF2 has dispersion. The cell keeps the untreated lattice, so a modified layer can be strained. Energies have no zero-point, thermal or spin–orbit terms, and none is a barrier."], "members": [{"member": "1.0 per nm², or 1/16 for each (1×1) cell of the unreconstructed face", "note": "Bonds cut: 8 Cu–Cu and 1 Cu–O.", "r²SCAN+rVV10": 4.79, "RPBE": 3.43, "rev-vdW-DF2": 4.11}, {"member": "3.9 per nm², or 1/4 for each (1×1) cell of the unreconstructed face", "note": "Bonds cut: 8 Cu–Cu and 1 Cu–O.", "r²SCAN+rVV10": 4.82, "RPBE": 3.43, "rev-vdW-DF2": 4.13}, {"member": "7.9 per nm², or 1/2 for each (1×1) cell of the unreconstructed face", "note": "Bonds cut: 8 Cu–Cu and 2 Cu–O.", "r²SCAN+rVV10": 4.15, "RPBE": 2.74, "rev-vdW-DF2": 3.46}, {"member": "11.8 per nm², or 3/4 for each (1×1) cell of the unreconstructed face", "note": "Bonds cut: 8 Cu–Cu and 2 Cu–O.", "r²SCAN+rVV10": 4.29, "RPBE": 3.06, "rev-vdW-DF2": 3.67}, {"member": "15.8 per nm², or 1 for each (1×1) cell of the unreconstructed face", "note": "Bonds cut: 3 Cu–O and 4 Cu–Cu. Its own record lists a doubt.", "r²SCAN+rVV10": 4.64, "RPBE": 3.55, "rev-vdW-DF2": 4.36}, {"member": "23.7 per nm², or 3/2 for each (1×1) cell of the unreconstructed face", "note": "Bonds cut: 5 Cu–Cu and 2 Cu–O. Its own record lists a doubt.", "r²SCAN+rVV10": 4.42, "RPBE": 3.16, "rev-vdW-DF2": 3.94}], "agreement": {"margin": 0.03, "all methods": {"on_each_member's_sign": {"agree": 6, "disagree": 0}, "on_each_pair's_order": {"agree": 12, "disagree": 2, "too_close_to_tell": 1}}, "RPBE against r²SCAN+rVV10": {"on_each_member's_sign": {"agree": 6, "disagree": 0}, "on_each_pair's_order": {"agree": 12, "disagree": 2, "too_close_to_tell": 1}, "mean_difference": -1.29, "mean_absolute_difference_as_percent_of_the_mean_size": 28.6, "mean_absolute_difference_in_changes_between_members_as_percent_of_their_mean_size": 43.0}, "rev-vdW-DF2 against r²SCAN+rVV10": {"on_each_member's_sign": {"agree": 6, "disagree": 0}, "on_each_pair's_order": {"agree": 12, "disagree": 2, "too_close_to_tell": 1}, "mean_difference": -0.573, "mean_absolute_difference_as_percent_of_the_mean_size": 12.7, "mean_absolute_difference_in_changes_between_members_as_percent_of_their_mean_size": 54.0}}}, {"quantity": "the energy to take off CuO(g), in eV", "methods_and_checks": ["r²SCAN+rVV10. Each value is one local removal from the lowest structure that a search found, with ligands from within 5 Å. What stays behind was only relaxed, so a value is an upper bound, and can jump by several eV between members with the atom that was within reach and how well its hole heals. All the methods share those structures, so their agreement doesn't make such a jump a trend in etching. None has been checked against a measurement. RPBE and rev-vdW-DF2 are single points on the r²SCAN+rVV10 structures and lattice, and of those only rev-vdW-DF2 has dispersion. The cell keeps the untreated lattice, so a modified layer can be strained. Energies have no zero-point, thermal or spin–orbit terms, and none is a barrier."], "members": [{"member": "1.0 per nm², or 1/16 for each (1×1) cell of the unreconstructed face", "note": "Bonds cut: 8 Cu–Cu and 3 Cu–O. It had 1 of its 1 ligand already.", "r²SCAN+rVV10": 6.52, "RPBE": 4.68, "rev-vdW-DF2": 5.72}, {"member": "3.9 per nm², or 1/4 for each (1×1) cell of the unreconstructed face", "note": "Bonds cut: 8 Cu–Cu and 3 Cu–O. It had 1 of its 1 ligand already.", "r²SCAN+rVV10": 6.52, "RPBE": 4.74, "rev-vdW-DF2": 5.78}, {"member": "7.9 per nm², or 1/2 for each (1×1) cell of the unreconstructed face", "note": "Bonds cut: 8 Cu–Cu and 4 Cu–O. It had 1 of its 1 ligand already.", "r²SCAN+rVV10": 5.75, "RPBE": 3.76, "rev-vdW-DF2": 4.94}, {"member": "11.8 per nm², or 3/4 for each (1×1) cell of the unreconstructed face", "note": "Bonds cut: 5 Cu–O and 4 Cu–Cu. It had 1 of its 1 ligand already.", "r²SCAN+rVV10": 5.88, "RPBE": 4.04, "rev-vdW-DF2": 5.17}, {"member": "15.8 per nm², or 1 for each (1×1) cell of the unreconstructed face", "note": "Bonds cut: 6 Cu–Cu and 3 Cu–O. It had 1 of its 1 ligand already. Its own record lists a doubt.", "r²SCAN+rVV10": 5.31, "RPBE": 3.21, "rev-vdW-DF2": 4.58}, {"member": "23.7 per nm², or 3/2 for each (1×1) cell of the unreconstructed face", "note": "Bonds cut: 5 Cu–Cu and 4 Cu–O. It had 1 of its 1 ligand already. Its own record lists a doubt.", "r²SCAN+rVV10": 5.81, "RPBE": 4.52, "rev-vdW-DF2": 5.44}], "agreement": {"margin": 0.03, "all methods": {"on_each_member's_sign": {"agree": 6, "disagree": 0}, "on_each_pair's_order": {"agree": 13, "disagree": 1, "too_close_to_tell": 1}}, "RPBE against r²SCAN+rVV10": {"on_each_member's_sign": {"agree": 6, "disagree": 0}, "on_each_pair's_order": {"agree": 13, "disagree": 1, "too_close_to_tell": 1}, "mean_difference": -1.81, "mean_absolute_difference_as_percent_of_the_mean_size": 30.3, "mean_absolute_difference_in_changes_between_members_as_percent_of_their_mean_size": 55.5}, "rev-vdW-DF2 against r²SCAN+rVV10": {"on_each_member's_sign": {"agree": 6, "disagree": 0}, "on_each_pair's_order": {"agree": 13, "disagree": 1, "too_close_to_tell": 1}, "mean_difference": -0.693, "mean_absolute_difference_as_percent_of_the_mean_size": 11.6, "mean_absolute_difference_in_changes_between_members_as_percent_of_their_mean_size": 29.4}}}]}